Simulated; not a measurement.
{"formula": "VWMoCr", "space_group": "F-43m", "property": "optical response and colour of a metal", "method": {"name": "r²SCAN", "program": "dft", "known_error": "In our tests on 21 metals, its reflectance near 633 nm missed the measured one by 4 percentage points in the median, but by 19 to 28 in copper, TiN and AuAl₂, and in an earlier test by 38 in VN."}, "notes": ["The spectrum is that of independent particles, without local fields or spin–orbit coupling. The free electrons' damping isn't calculated, but taken as 0.1 eV. The transitions between bands are smeared by 0.1 eV, and their lifetimes, which would smooth peaks and dips, are left out.", "A reflectance is a flat surface's at normal incidence, and the colour is that of its mirror reflection in daylight. They and ε are means over polarisations. The film is free-standing and has that mean ε, and the sunlight is AM1.5G. The sphere is far smaller than the wavelength, and a value for a range is a mean over photon energy. The dip is the lowest clear local minimum from 390 to 750 nm, and its place is only rough.", "These are the figures of the magnetic order that is given, and can change much with that order. The plasma energy and colour can be far off if the moments are false.", "The lowest plasmon is taken as the first energy at which ε₁ rises through zero with an ε₂ under 2, or under 5 if that zero is sharp. The strongest peak of energy loss can lie far higher. Over 8 eV ε₁ often grazes zero, so the plasmon can be many eV wide, and another zero could have counted. Its energy hasn't been tested against measurement.", "The remaining notes are on the crystal's structure and ground state.", "r²SCAN puts the magnetic metals Cr, Fe and Co too low in energy beside many of their compounds, so one that has been made can seem unstable, most of all where that element is among its competing phases.", "r²SCAN can give a metal moments that are too large, or that the real one lacks, and can choose the wrong order."], "structure": {"cell": {"a": 6.106}, "sites": [["V", "4a", 0, 0, 0], ["W", "4b", 0.5, 0.5, 0.5], ["Mo", "4c", 0.25, 0.25, 0.25], ["Cr", "4d", 0.75, 0.75, 0.75]], "relaxed_in": "r²SCAN", "starting_structure": "a calculated one from the Alexandria database"}, "values": {"unscreened_plasma_energy_of_free_electrons_eV": 5.83, "lowest_plasmon_eV": 10.88, "interband_onset_eV": null, "reflectance_percent": {"450 nm": 57, "550 nm": 58, "633 nm": 61, "650 nm": 61}, "permittivity_at_633_nm": {"ε1": 1.6, "ε2": 33}, "dip_in_reflectance": {"wavelength_nm": 490, "reflectance_percent": 56}, "interband_ε2": {"0.5 eV": 64, "0.75 eV": 31, "1 eV": 27, "1.25 eV": 31, "1.5 eV": 36, "2 eV": 32, "3 eV": 26, "5 eV": 17}, "colour_CIELAB": {"L*": 81, "a*": 2, "b*": 1, "C*": 2}, "sunlight_absorbed_by_an_opaque_piece_percent": 38, "daylight_through_a_10_nm_film_percent": 14, "absorption_of_a_small_sphere_in_water_um2_per_um3": {"400 to 700 nm": 8.8, "700 to 1350 nm": 3.8}, "mean_interband_ε2_from_800_to_2500_nm": 35}, "ground_state": {"method": "r²SCAN", "program": "dft", "energy_above_hull_meV_per_atom": 96, "magnetic_order": "ferrimagnetic"}, "notes_on_the_results": {"notes": ["The mean ε₁ first rises through zero at 1.09 eV, but with an ε₂ of 29 that is too damped to count as a plasmon. The lowest zero that is sharp, or has little loss, is the plasmon at 10.88 eV.", "Up to 8 eV, the mean ε₂ of the transitions between bands has a local peak of 41 at 1.6 eV. It is already over 1 at 0.3 eV, the lowest energy that is looked at, so no onset is given. A clear window, in which it stays under 1 just above the plasmon, is looked for only where the plasmon lies under 5 eV.", "The absorption of a small sphere of it in water has no strong, clear peak between 0.5 and 5 eV, but rises to 28 μm² per μm³ by 5 eV. The sphere's plasmon needs ε₁ near −3.5 and a small ε₂."]}, "run_times": {"this_property": ["r²SCAN single point with independent-particle optics (4 atoms, 16×16×16 k-mesh, 67 bands, k·p interpolation between the k-points, spin-polarised): 93 s on 4 vCPUs (AMD EPYC)."]}}